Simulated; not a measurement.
{"series": "dissociative adsorption, as the reaction changes (crystal: Si; face: (001)-2×1; cover of the other sites: none; at the two atoms of one dimer (bare Si and bare P))", "what_changes": "the reaction", "about": "These values are gathered from the members' own records, and the series may have further members that aren't given here. A pair of members is compared in the methods that have both. The methods disagree on it if two put it in opposite orders, each by more than any stated margin, and it's otherwise too close to tell if one is within that margin. Signs are counted likewise. A percentage is null where the mean size is within the margin. Agreement between methods doesn't show that they're right.", "quantities": [{"quantity": "the barrier from the lowest earlier minimum on the surface to the saddle, in eV"}, {"quantity": "the largest rise on the whole way from the reactants to the products, any desorption included, in eV"}, {"quantity": "the saddle's energy from the gas, in eV"}, {"quantity": "the adsorption energy, in eV", "methods_and_checks": ["Plane-wave PAW DFT on slabs in the DFT code, with no zero-point terms. A learned potential proposed the structures, r²SCAN+rVV10 converged them, and any other method is a single point on those. This sort of step missed our check against measurements. Against 3 measured activation energies of hydrides' and HCl's sticking on Si(001) and Ge(001), with zero-point terms added and the lowest of our mechanisms for each, r²SCAN+rVV10 was off by 0.33 eV on average (98% of their mean size), and too low in each. On the same structures the error was 0.26 eV (77%) in HSE06-D3(BJ), 0.21 eV (62%) in rev-vdW-DF2, 0.19 eV (57%) in RPBE. An apparent activation energy of sticking is only a rough measure of the saddle's energy from the gas. RPBE has no dispersion term, so can put a state that dispersion binds, as it does a large adsorbed molecule, far too high. The methods' agreement is therefore also counted without it."], "members": [{"member": "AsH₃(g) → AsH₂* + H*", "note": "Its own record lists a doubt.", "r²SCAN+rVV10": -0.92, "HSE06-D3(BJ)": -1.12, "rev-vdW-DF2": -0.79, "RPBE": -0.38}, {"member": "BH₃(g) → BH₂* + H*", "note": "Its own record lists a doubt. In its lowest product a fragment is also bonded to a further atom of the surface, and other members may have missed such a form. Its reaction energy is for the product in which BH₂ goes to the P atom and H to the Si atom, and its other values are for a path on which BH₂ goes to the Si atom and H to the P atom. The program warned of one of its states in HSE06-D3(BJ).", "r²SCAN+rVV10": -1.7, "HSE06-D3(BJ)": -1.73, "rev-vdW-DF2": -1.61, "RPBE": -1.23}, {"member": "GeH₄(g) → GeH₃* + H*", "note": "The program warned of one of its states in HSE06-D3(BJ).", "r²SCAN+rVV10": -0.16, "HSE06-D3(BJ)": -0.18, "rev-vdW-DF2": -0.2, "RPBE": 0.17}, {"member": "PH₃(g) → PH₂* + H*", "note": "Its own record lists a doubt.", "r²SCAN+rVV10": -1.21, "HSE06-D3(BJ)": -1.34, "rev-vdW-DF2": -1.06, "RPBE": -0.65}, {"member": "SiH₂Cl₂(g) → SiHCl₂* + H*", "note": "Its own record lists a doubt.", "r²SCAN+rVV10": -0.46, "HSE06-D3(BJ)": -0.64, "rev-vdW-DF2": -0.47, "RPBE": 0.21}, {"member": "SiH₃CH₃(g) → SiH₂CH₃* + H*", "note": "The program warned of one of its states in HSE06-D3(BJ).", "r²SCAN+rVV10": -0.29, "HSE06-D3(BJ)": -0.32, "rev-vdW-DF2": -0.31, "RPBE": 0.17}, {"member": "SiH₄(g) → SiH₃* + H*", "note": "The program warned of one of its states in HSE06-D3(BJ).", "r²SCAN+rVV10": -0.1, "HSE06-D3(BJ)": -0.12, "rev-vdW-DF2": -0.14, "RPBE": 0.24}, {"member": "Si₂H₆(g) → Si₂H₅* + H*", "note": "Its own record lists a doubt.", "r²SCAN+rVV10": -0.56, "HSE06-D3(BJ)": -0.74, "rev-vdW-DF2": -0.54, "RPBE": 0.12}], "agreement": {"margin": 0.03, "all methods but RPBE": {"on_each_member's_sign": {"agree": 8, "disagree": 0}, "on_each_pair's_order": {"agree": 28, "disagree": 0}}, "all methods": {"on_each_member's_sign": {"agree": 3, "disagree": 5}, "on_each_pair's_order": {"agree": 24, "disagree": 2, "too_close_to_tell": 2}}, "HSE06-D3(BJ) against r²SCAN+rVV10": {"on_each_member's_sign": {"agree": 8, "disagree": 0}, "on_each_pair's_order": {"agree": 28, "disagree": 0}, "mean_difference": -0.0988, "mean_absolute_difference_as_percent_of_the_mean_size": 14.6, "mean_absolute_difference_in_changes_between_members_as_percent_of_their_mean_size": 14.2}, "rev-vdW-DF2 against r²SCAN+rVV10": {"on_each_member's_sign": {"agree": 8, "disagree": 0}, "on_each_pair's_order": {"agree": 28, "disagree": 0}, "mean_difference": 0.035, "mean_absolute_difference_as_percent_of_the_mean_size": 9.3, "mean_absolute_difference_in_changes_between_members_as_percent_of_their_mean_size": 13.8}, "RPBE against r²SCAN+rVV10": {"on_each_member's_sign": {"agree": 3, "disagree": 5}, "on_each_pair's_order": {"agree": 24, "disagree": 2, "too_close_to_tell": 2}, "mean_difference": 0.506, "mean_absolute_difference_as_percent_of_the_mean_size": 75.0, "mean_absolute_difference_in_changes_between_members_as_percent_of_their_mean_size": 24.2}}}, {"quantity": "the reaction energy, in eV", "methods_and_checks": ["Plane-wave PAW DFT on slabs in the DFT code, with no zero-point terms. A learned potential proposed the structures, r²SCAN+rVV10 converged them, and any other method is a single point on those. This sort of step missed our check against measurements. Against 3 measured activation energies of hydrides' and HCl's sticking on Si(001) and Ge(001), with zero-point terms added and the lowest of our mechanisms for each, r²SCAN+rVV10 was off by 0.33 eV on average (98% of their mean size), and too low in each. On the same structures the error was 0.26 eV (77%) in HSE06-D3(BJ), 0.21 eV (62%) in rev-vdW-DF2, 0.19 eV (57%) in RPBE. An apparent activation energy of sticking is only a rough measure of the saddle's energy from the gas. RPBE has no dispersion term, so can put a state that dispersion binds, as it does a large adsorbed molecule, far too high. The methods' agreement is therefore also counted without it."], "members": [{"member": "AsH₃(g) → AsH₂* + H*", "note": "Its own record lists a doubt. The program warned of one of its states in HSE06-D3(BJ).", "r²SCAN+rVV10": -1.62, "HSE06-D3(BJ)": -1.74, "rev-vdW-DF2": -1.54, "RPBE": -1.13}, {"member": "BH₃(g) → BH₂* + H*", "note": "Its own record lists a doubt. In its lowest product a fragment is also bonded to a further atom of the surface, and other members may have missed such a form. Its reaction energy is for the product in which BH₂ goes to the P atom and H to the Si atom, and its other values are for a path on which BH₂ goes to the Si atom and H to the P atom.", "r²SCAN+rVV10": -1.87, "HSE06-D3(BJ)": -1.86, "rev-vdW-DF2": -1.71, "RPBE": -1.35}, {"member": "GeH₄(g) → GeH₃* + H*", "note": "The program warned of one of its states in HSE06-D3(BJ).", "r²SCAN+rVV10": -1.6, "HSE06-D3(BJ)": -1.72, "rev-vdW-DF2": -1.53, "RPBE": -1.01}, {"member": "PH₃(g) → PH₂* + H*", "note": "Its own record lists a doubt. The program warned of one of its states in HSE06-D3(BJ).", "r²SCAN+rVV10": -1.49, "HSE06-D3(BJ)": -1.57, "rev-vdW-DF2": -1.41, "RPBE": -1.0}, {"member": "SiH₂Cl₂(g) → SiHCl₂* + H*", "note": "Its own record lists a doubt. The program warned of one of its states in HSE06-D3(BJ).", "r²SCAN+rVV10": -1.53, "HSE06-D3(BJ)": -1.72, "rev-vdW-DF2": -1.47, "RPBE": -0.72}, {"member": "SiH₃CH₃(g) → SiH₂CH₃* + H*", "note": "The program warned of one of its states in HSE06-D3(BJ).", "r²SCAN+rVV10": -1.67, "HSE06-D3(BJ)": -1.81, "rev-vdW-DF2": -1.58, "RPBE": -0.96}, {"member": "SiH₄(g) → SiH₃* + H*", "note": "The program warned of one of its states in HSE06-D3(BJ).", "r²SCAN+rVV10": -1.56, "HSE06-D3(BJ)": -1.68, "rev-vdW-DF2": -1.48, "RPBE": -0.99}, {"member": "Si₂H₆(g) → Si₂H₅* + H*", "note": "Its own record lists a doubt. The program warned of one of its states in HSE06-D3(BJ).", "r²SCAN+rVV10": -1.72, "HSE06-D3(BJ)": -1.94, "rev-vdW-DF2": -1.65, "RPBE": -0.87}], "agreement": {"margin": 0.03, "all methods but RPBE": {"on_each_member's_sign": {"agree": 8, "disagree": 0}, "on_each_pair's_order": {"agree": 23, "disagree": 1, "too_close_to_tell": 4}}, "all methods": {"on_each_member's_sign": {"agree": 8, "disagree": 0}, "on_each_pair's_order": {"agree": 10, "disagree": 11, "too_close_to_tell": 7}}, "HSE06-D3(BJ) against r²SCAN+rVV10": {"on_each_member's_sign": {"agree": 8, "disagree": 0}, "on_each_pair's_order": {"agree": 23, "disagree": 1, "too_close_to_tell": 4}, "mean_difference": -0.122, "mean_absolute_difference_as_percent_of_the_mean_size": 7.7, "mean_absolute_difference_in_changes_between_members_as_percent_of_their_mean_size": 56.1}, "rev-vdW-DF2 against r²SCAN+rVV10": {"on_each_member's_sign": {"agree": 8, "disagree": 0}, "on_each_pair's_order": {"agree": 26, "disagree": 0, "too_close_to_tell": 2}, "mean_difference": 0.0863, "mean_absolute_difference_as_percent_of_the_mean_size": 5.3, "mean_absolute_difference_in_changes_between_members_as_percent_of_their_mean_size": 21.0}, "RPBE against r²SCAN+rVV10": {"on_each_member's_sign": {"agree": 8, "disagree": 0}, "on_each_pair's_order": {"agree": 13, "disagree": 9, "too_close_to_tell": 6}, "mean_difference": 0.629, "mean_absolute_difference_as_percent_of_the_mean_size": 38.5, "mean_absolute_difference_in_changes_between_members_as_percent_of_their_mean_size": 118.9}}}]}